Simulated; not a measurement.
{"formula": "C2H6Br2S", "space_group": "P2_1/c", "property": "electric field gradients and quadrupole couplings", "method": {"name": "r²SCAN+rVV10", "program": "dft", "known_error": "In our tests on 74 crystals, 83 quadrupole couplings of various elements lay typically 10% from the measured ones, and within 25% four times in five, though small ones can be far off."}, "notes": ["The gradients are for atoms at rest. Vzz is the tensor's principal value of largest size. A coupling is the size of eQVzz/h, for the isotope's tabulated quadrupole moment Q (Stone, IAEA, INDC(NDS)-0833, 2021). A site's number counts its element's sites in the structure's order.", "Our tests had no ²H. Where water or a CH₃, NH₃ or NH₄ group turns, a measured coupling is an average, and can be far smaller.", "The remaining notes are on the crystal's structure and ground state.", "In a crystal of molecules, the gap in r²SCAN+rVV10 was typically 35 to 45% narrower than by G₀W₀ in our tests."], "values": {"sites": {"C1": {"Vzz_1e21_V_per_m2": 3.29, "asymmetry": 0.03}, "C2": {"Vzz_1e21_V_per_m2": 3.42, "asymmetry": 0.03}, "H1": {"Vzz_1e21_V_per_m2": 2.71, "asymmetry": 0.04, "isotope": "2H", "quadrupole_coupling_size_MHz": 0.187, "highest_NQR_line_MHz": 0.142}, "H2": {"Vzz_1e21_V_per_m2": 2.71, "asymmetry": 0.04, "isotope": "2H", "quadrupole_coupling_size_MHz": 0.187, "highest_NQR_line_MHz": 0.142}, "H3": {"Vzz_1e21_V_per_m2": 2.71, "asymmetry": 0.04, "isotope": "2H", "quadrupole_coupling_size_MHz": 0.188, "highest_NQR_line_MHz": 0.143}, "H4": {"Vzz_1e21_V_per_m2": 2.7, "asymmetry": 0.04, "isotope": "2H", "quadrupole_coupling_size_MHz": 0.186, "highest_NQR_line_MHz": 0.142}, "H5": {"Vzz_1e21_V_per_m2": 2.67, "asymmetry": 0.04, "isotope": "2H", "quadrupole_coupling_size_MHz": 0.185, "highest_NQR_line_MHz": 0.14}, "H6": {"Vzz_1e21_V_per_m2": 2.76, "asymmetry": 0.03, "isotope": "2H", "quadrupole_coupling_size_MHz": 0.191, "highest_NQR_line_MHz": 0.145}, "S": {"Vzz_1e21_V_per_m2": -14.7, "asymmetry": 0.19, "isotope": "33S", "quadrupole_coupling_size_MHz": 24.6, "highest_NQR_line_MHz": 12.4}, "Br1": {"Vzz_1e21_V_per_m2": 36.3, "asymmetry": 0.03, "Vzz_axis": "towards a neighbouring Br", "isotope": "79Br", "quadrupole_coupling_size_MHz": 271, "highest_NQR_line_MHz": 136}, "Br2": {"Vzz_1e21_V_per_m2": 99.9, "asymmetry": 0.02, "Vzz_axis": "towards a neighbouring S", "isotope": "79Br", "quadrupole_coupling_size_MHz": 745, "highest_NQR_line_MHz": 373}}}, "structure": {"cell": {"a": 7.272, "b": 7.333, "c": 11.226, "beta": 92.96}, "sites": [["C", "4e", 0.1308, 0.2266, 0.4241], ["C", "4e", 0.2861, 0.06, 0.1046], ["H", "4e", 0.0149, 0.2214, 0.4818], ["H", "4e", 0.1207, 0.1556, 0.8647], ["H", "4e", 0.1402, 0.1012, 0.3727], ["H", "4e", 0.1546, 0.085, 0.1441], ["H", "4e", 0.279, 0.5601, 0.547], ["H", "4e", 0.3971, 0.0457, 0.1727], ["S", "4e", 0.3411, 0.2489, 0.5133], ["Br", "4e", 0.2214, 0.7287, 0.3232], ["Br", "4e", 0.2964, 0.0163, 0.6534]], "relaxed_in": "r²SCAN+rVV10", "starting_structure": "a calculated one from the Materials Project"}, "ground_state": {"method": "r²SCAN+rVV10", "program": "dft", "energy_above_hull_meV_per_atom": 17, "magnetic_order": "none"}, "notes_on_the_results": {"notes": ["By Löwdin's projections, Br1's p orbital along the axis of Vzz holds 1.60 electrons, and the two across it 1.95 each on average; Br2's p orbital along the axis of Vzz holds 1.11 electrons, and the two across it 1.96 each on average. These counts move charge from anions to cations, so they compare only between sites with like neighbours, and to about 0.03 electron. In our tests such counts followed large changes of a gradient, but not always those of about 10%."]}, "run_times": {"this_property": ["r²SCAN+rVV10 single point with electric field gradients (44 atoms, 75 k-points): 12 s on 16 vCPUs (AMD EPYC).", "r²SCAN+rVV10 single point (44 atoms, 75 k-points): 33 s on 16 vCPUs (AMD EPYC).", "Together these used 12 vCPU-minutes."]}}